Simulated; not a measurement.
{"formula": "Hf2Fe", "space_group": "I4/mcm", "property": "magnetic ground state among collinear orders", "method": {"name": "r²SCAN", "program": "dft", "known_error": "On metals of V to Ni other than oxides and halides in our tests, it told rightly whether a magnet has a net moment or is an antiferromagnet in 82 of 96, made strong magnets' net moments 14% too large on average, and gave moments to 13 of 22 that have no magnetic order. Its competing phases and elements may have used any of our builds. Put on one zero, their energies agreed within 0.13 meV per atom in nine of ten, but about one magnetic run in fifty ended in another state."}, "notes": ["The moments are spins alone, and a site's is that within a sphere whose radius is about 0.4 of its atom's shortest bond.", "The values with spin–orbit coupling rest on a further run, with no atom moved and the spins started along c. All the others leave it out.", "r²SCAN puts the magnetic metals Cr, Fe and Co too low in energy beside many of their compounds, so one that has been made can seem unstable, most of all where that element is among its competing phases.", "Plain r²SCAN's moments in the antiferromagnetic metals that we tested were about right where the measured ones are large, but 1 to 2 μB too high where those are about 2 μB or less. Plain r²SCAN also gives moments, small or large, to many metals that have no magnetic order."], "caution": "Some of these results are doubtful; see the notes after them.", "structure": {"cell": {"a": 6.187, "c": 5.675}, "sites": [["Hf", "8h", 0.1783, 0.6783, 0], ["Fe", "4a", 0, 0, 0.25]], "relaxed_in": "r²SCAN", "starting_structure": "a calculated one from the Alexandria database"}, "values": {"magnetic_order": "antiferromagnetic", "kind_of_order_is_decided_in_this_method": false, "net_moment_μB_per_formula_unit": 0.0, "site_moments_μB": {"Fe": [1.09, -1.09]}, "with_spin_orbit": {"sizes_of_spin_moments_μB": {"Fe": 1.07}}, "without_it_on_the_same_k_points": {"sizes_of_spin_moments_μB": {"Fe": 1.08}}, "list_of_orders": [{"order": "the ground state's order (spins opposed in all of the Fe–Fe pairs at 2.84 Å and all at 4.35 Å)", "energy_meV_per_magnetic_atom": -10.2}, {"order": "spins opposed in all of the Fe–Fe pairs at 2.84 Å and none at 4.35 Å", "energy_meV_per_magnetic_atom": -9.7}, {"order": "spins opposed in half of the Fe–Fe pairs at 2.84 Å and all at 4.35 Å (0.8 μB on Fe)", "energy_meV_per_magnetic_atom": -7.3}, {"order": "spins opposed in none of the Fe–Fe pairs at 2.84 Å and all at 4.35 Å (0.8 μB on Fe)", "energy_meV_per_magnetic_atom": -4.5}, {"order": "no moments", "energy_meV_per_magnetic_atom": 0}]}, "ground_state": {"method": "r²SCAN", "program": "dft", "energy_above_hull_meV_per_atom": 125}, "notes_on_the_results": {"notes": ["By their coarse meshes of k-points, the list's energies can be several meV off.", "Another structure of this formula, a measured one (COD 1525330) in space group Fd-3m, lies 44 meV per atom below the crystal.", "The magnetic order is undecided, since the lowest states are too close to rank with confidence. One of them has a net moment of 1.6 μB per formula unit, and the values are for another. Spins are opposed in all of the Fe–Fe pairs at 2.84 Å. The spins form alternating (101) layers, 2.1 Å apart.", "This is the lowest state found from 18 collinear starts. The list's distances and energies, per Fe, are from rougher runs with fewer k-points, on the structure relaxed from parallel spins. With the two compared states relaxed and with the full k-points, this state lies 3.5 meV per Fe below parallel spins. The list leaves out further states, from −3.6 up.", "This order's structure is far from that of the state with which it's compared, and no relaxation from it ended with parallel spins, so their difference needn't be a coupling of the spins."]}}